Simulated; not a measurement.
{"formula": "NbFe2Ni8", "space_group": "C2/m", "property": "magnetic moments under pressure", "method": {"name": "r²SCAN, from cells of slightly less and more volume with the shape and atoms relaxed, at 0 K", "program": "dft", "known_error": "In our tests of r²SCAN on three strongly magnetic metals, the net moment's fall with pressure was within 12% of the measured one in two of them, but three times too small in YFe₂, and in 29 crystals whose d ln m/d ln V was 1 or more, another meta-GGA found no magnetic order in half, and typically differed by a factor of two in the rest."}, "notes": ["The remaining notes are on the crystal's structure and ground state.", "r²SCAN puts the magnetic metals Cr, Fe and Co too low in energy beside many of their compounds, so one that has been made can seem unstable, most of all where that element is among its competing phases.", "r²SCAN can give a metal moments that are too large, or that the real one lacks, and can choose the wrong order."], "structure": {"cell": {"a": 12.862, "b": 3.561, "c": 5.677, "beta": 105.8}, "sites": [["Nb", "2a", 0, 0, 0], ["Fe", "4i", 0.2761, 0, 0.3553], ["Ni", "4i", 0.0951, 0, 0.459], ["Ni", "4i", 0.1846, 0, 0.9141], ["Ni", "4i", 0.3588, 0, 0.8101], ["Ni", "4i", 0.4546, 0, 0.2798]], "relaxed_in": "r²SCAN", "starting_structure": "a calculated one from the Alexandria database"}, "values": {"log_moment_slope_with_log_volume": 1.03, "hydrostatic_bulk_modulus_GPa": 206}, "ground_state": {"method": "r²SCAN", "program": "dft", "energy_above_hull_meV_per_atom": 78, "magnetic_order": "ferromagnetic"}, "notes_on_the_results": {"notes": ["With 2% less and more volume (steps of 0.02 in ln V), and the shape and atoms relaxed, in the same magnetic order, the pressure changes by +4.32 and −3.93 GPa, which is a bulk modulus of 206 GPa. Each 1% of volume changes a by 0.32%, b by 0.33% and c by 0.35%, and the angles too.", "The integral of the spin density's size, which is 1.06 μB per atom, changes by −2.03% when squeezed and by +2.08% when stretched, so d ln m/d ln V is 1.03. The net moment changes by −0.182 and +0.184 μB per formula unit."]}, "run_times": {"this_property": ["r²SCAN relaxation in a fixed cell, 9 runs (11 atoms, 800 k-points, spin-polarised): from 21 s (1 step) to 74 s (2 steps) on 16 vCPUs, summing to 6.5 min."]}}